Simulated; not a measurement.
{"formula": "Ni3P", "space_group": "I-4", "property": "the formation energy and the cohesive energy", "method": {"name": "the RPA on formation and cohesion, starting from the crystal as relaxed in r²SCAN", "program": "VASP 6.6.1", "as_run": ["VASP calculated the energy by the RPA, with exact exchange, on r²SCAN's orbitals, for the structure that r²SCAN relaxed, and moved no atom."], "by_quantity": ["formation energy, cohesive energy: RPA"], "in_general": "Exact exchange plus correlation in the random-phase approximation (RPA), on r²SCAN's orbitals, for the relaxed crystal, its elements and most free atoms, without vibrations. It takes metals and magnets. In our tests it missed 41 measured formation enthalpies by 0.05 eV per atom on average, and r²SCAN by 0.07. Twelve light insulators' cohesive energies were 0.1 to 0.4 eV per atom below the measurements in Goldzak et al. (2022). VASP gives the exchange and correlation energies. In a second check, our DFT code repeats them for the crystal and most elements, but no free atom. Our own scripts combine and extrapolate runs with several cutoffs, k-meshes, boxes and frozen cores.", "caveats": ["The error is judged from the changes with the k-mesh and from tests against a second program. The cohesive energy's error also has an allowance for the free atoms, which is largest, and partly a guess, for an open d shell. Both errors leave out the RPA's own error.", "The RPA's orbitals, r²SCAN's and not PBEsol's, were chosen here partly because they matched measured energies and volumes slightly better, in tests that may have included this crystal."]}, "notes": ["VASP calculated the energy by the RPA, with exact exchange, on r²SCAN's orbitals, for the structure that r²SCAN relaxed, and moved no atom.", "The error is judged from the changes with the k-mesh and from tests against a second program. The cohesive energy's error also has an allowance for the free atoms, which is largest, and partly a guess, for an open d shell. Both errors leave out the RPA's own error. Between two forms of one formula the elements cancel, which usually leaves an error of 0.01 to 0.025 eV per atom. The calculations went as far as 64 k-points for Ni₃P."], "structure": {"cell": {"a": 8.867, "c": 4.328}, "sites": [["Ni", "8g", 0.0328, 0.1344, 0.2264], ["Ni", "8g", 0.0767, 0.6118, 0.0083], ["Ni", "8g", 0.1674, 0.7204, 0.495], ["P", "8g", 0.0488, 0.215, 0.7308]], "relaxed_in": "r²SCAN", "starting_structure": "a measured one from the Crystallography Open Database"}, "values": {"formation_energy_by_the_RPA_in_eV_per_atom": -0.36, "cohesive_energy_by_the_RPA_in_eV_per_atom": 4.39}, "notes_on_the_results": {"notes": ["Formation energy by the RPA: −0.36 ± 0.05 eV per atom, from ferromagnetic fcc Ni (space group Fm-3m) and black P (space group Cmce), whose energies were found beforehand. r²SCAN makes the moments of metallic Ni too large, so the magnetic part of its energy is the RPA's on PBEsol's orbitals, which in VASP changes the metal's energy by only 0.001 eV for each Ni atom. Solid Ni and P are as r²SCAN+rVV10 relaxed them.", "r²SCAN itself gives a formation energy of −0.438 eV per atom.", "Cohesive energy by the RPA: 4.39 ± 0.46 eV per atom, from free atoms, without zero-point motion. For comparison, it gives 4.3 ± 0.6 for ferromagnetic fcc Ni and 3.34 for black P, in eV per atom.", "r²SCAN itself gives a cohesive energy of 4.77 eV per atom. On the same structure as the RPA, exact exchange alone gives −2.7 eV per atom, so that without correlation the crystal wouldn't be bound."], "on_the_method": {"uncertainty_of_the_calculation": {"formation energy": "0.05 eV per atom", "cohesive energy": "0.46 eV per atom"}}}, "run_times": {"this_calculation": ["Choice of k-meshes: 1 s on 4 vCPUs (AMD EPYC).", "VASP, r²SCAN ground state (16 atoms, 18×18×18 k-mesh): 2.9 h on 16 vCPUs (AMD EPYC).", "VASP, RPA@r²SCAN total energy with its ground state (16 atoms, 2×2×2 k-mesh, 460 eV cutoff, all bands, 307 eV response cutoff): 2.0 h on 32 vCPUs (AMD EPYC).", "VASP, RPA@r²SCAN total energy at reduced cutoffs with its ground state, 3 runs (16 atoms, 380 eV cutoff, bands to 220 eV, 150 eV response cutoff): from 9.7 min (2×2×2 k-mesh) to 3.3 h (4×4×4 k-mesh) on 32 vCPUs (Intel Xeon), summing to 4.1 h.", "Together these used 242 vCPU-hours."]}}